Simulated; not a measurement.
{"step": "CF4* → CF3* + F*", "face": "Ir(100)", "about": "Part of a network of reactions for the thermal atomic layer deposition of Ir on itself. The slab was cut from the crystal at rev-vdW-DF2's lattice (a = 3.859 Å), and is 7.7 Å thick, with its lowest 60% of atoms held. In rev-vdW-DF2 its surface energy is 22% above that of the lowest face that was tried, (111). In rev-vdW-DF2's tests of this slab with Cl, CO and an adatom, a finer k-mesh than the energies' moved an energy of adsorption by up to 0.009 eV (0.5%), a wider cell (where the site was the same) by 0.02 eV (0.9%), and more held layers by 0.06 eV (3.3%), where the percentages are of those energies' mean size. This face is as it was cut. A real clean Ir(100) takes on a denser, nearly hexagonal top layer, which many adsorbates undo, and which wasn't calculated.", "method": "Plane-wave PAW DFT in our DFT code. rev-vdW-DF2 made the structures and vibrations, from starts that learned potentials proposed, and r²SCAN+rVV10, optB88-vdW and RPBE are single points on those structures. optB88-vdW is close kin to rev-vdW-DF2, so their agreement shows little, and RPBE has no dispersion, so it binds large fragments too weakly. A star marks what is adsorbed. Each fragment is alone in its cell on a clean face, where a film that grows is crowded and rough. Energies are electronic, with no zero-point energy unless they say so. The slab is Ir80, with its lowest 48 atoms held, in a cell of 1.19 nm² by 25 Å, with a dipole correction. Its k-mesh is 2×2 shifted for structures and 3×3 shifted for energies, which are extrapolated from a Gaussian smearing of 0.2 eV. Each energy had a search for lower electronic states. rev-vdW-DF2's also tested for a magnet, and the other methods have spin only where it found one. Wavenumbers are with the slab held still, so by the reduced mass the stretch of a bond to one of its atoms is too low, by up to about half where that atom is much the lighter. Reactants and products are each at their lowest found, and apart, from runs that aren't among those timed here. Free molecules and solids were relaxed in rev-vdW-DF2 too, in cells and meshes of their own, and each method has one cutoff for them and the slab. Atoms count as bonded within 1.22 times the sum of their covalent radii plus 0.1 Å, and hollows of different stacking aren't told apart.", "search": "The learned potential PET-MAD began 18 scans and 40 guesses with the bonds half made, and refined the lowest, which it also tried at 24 other places. Another learned potential climbed from 32 copies of the lowest tops. DFT tried 4 of the lowest paths, and a lower one may exist. Moves between sites and conformers are taken to be faster than the step. One calculator jumped between all these structures, which is the likely cause of any warning on its trajectory's energy.", "known_errors": ["Against 15 barriers of small molecules on Ru, Rh, Ir and NiAl, derived from measurements (three are those of functionals that match molecular beams, one of them RPBE), the mean absolute error was 0.41 eV (46% of the mean size) in rev-vdW-DF2, 0.50 (55%) in r²SCAN+rVV10, 0.35 (39%) in optB88-vdW and 0.16 (18%) in RPBE. On average rev-vdW-DF2 put the 7 from the gas 0.56 eV (77%) too low, the 5 splittings on the surface 0.29 eV (31%) too low and the 3 recombinations 0.28 eV (22%) too high. In rev-vdW-DF2, 29 differences between them of over 0.2 eV (0.87 on average) were 58% off, and 86% had the right sign. So rev-vdW-DF2 missed our pass mark (0.2 eV and 25%, with differences under 50% off and 85% right in sign). RPBE met it. Trends between faces are barely tested. No measured case had a halogen, a precursor or a large ligand, or was on Mo or a silicide.", "A random 162 steps were searched again on PET-MAD alone, about three times as hard and from another seed. In rev-vdW-DF2 its top was over 0.1 eV lower (about 14% of a typical barrier) in 24, and that much higher in 11. Only 10 of the lower ones were converged saddles that lead to the products, and those were at most 0.5 eV lower.", "As a test of the program alone, VASP made r²SCAN+rVV10 single points on the same structures for 1099 steps of smaller fragments without spin. Its barriers differed from our DFT code's by a mean 0.004 eV (0.6% of their mean size), and by at most 0.03."], "outcome": "The top is a saddle that was converged on DFT's forces, with a negative curvature along its mode. DFT relaxations from its two sides gave the structures before and after it. Those could stop at 0.05 eV/Å, so either may be a shelf and no true minimum.", "top_above_the_reactants_eV": {"rev-vdW-DF2": 1.97, "r²SCAN+rVV10": 1.98, "optB88-vdW": 1.89, "RPBE": 2.07, "range": "0.18 eV, 9% of their mean size (0.09 eV without RPBE)"}, "top_above_the_free_molecule_eV": {"rev-vdW-DF2": 1.81, "r²SCAN+rVV10": 1.74, "optB88-vdW": 1.67, "RPBE": 2.14, "range": "0.47 eV, 26% of their mean size (0.14 eV without RPBE)", "signs": "agree"}, "reaction_energy_eV": {"rev-vdW-DF2": -0.42, "r²SCAN+rVV10": -0.61, "optB88-vdW": -0.49, "RPBE": 0.09, "range": "0.70 eV, 174% of their mean size (0.19 eV without RPBE)", "signs": "differ, but only by RPBE's"}, "rates": {"about": "By transition-state theory, at kT/h over the highest in free energy of the top and the two sides, with no tunnelling, diffusion or count of equivalent paths. Where two fragments meet, a constant is per site, and is to be multiplied by both coverages. The adsorbate's atoms vibrate harmonically on a rigid slab, with imaginary modes and those under 50 cm⁻¹ raised to that, which understates the entropy of what is loosely bound.", "°C": [200, 300, 400], "forward": {"rev-vdW-DF2_zero_point_change_to_the_top_eV": -0.09, "rev-vdW-DF2_prefactor_over_the_top_at_300_°C_per_s": "1.4e+13", "log10_rate_constant_per_s": {"rev-vdW-DF2": [-6.9, -3.3, -0.8], "r²SCAN+rVV10": [-7.1, -3.5, -0.9], "optB88-vdW": [-6.1, -2.7, -0.3], "RPBE": [-8.0, -4.2, -1.6], "range": [1.9, 1.5, 1.3], "range_without_RPBE": [1.0, 0.8, 0.6]}}, "backward": {"rev-vdW-DF2_zero_point_change_to_the_top_eV": -0.02, "rev-vdW-DF2_prefactor_over_the_top_at_300_°C_per_s": "1.2e+14", "log10_rate_constant_per_s": {"rev-vdW-DF2": [-11.2, -6.8, -3.6], "r²SCAN+rVV10": [-13.3, -8.5, -5.1], "optB88-vdW": [-11.1, -6.7, -3.5], "RPBE": [-6.8, -3.1, -0.5], "range": [6.5, 5.4, 4.6], "range_without_RPBE": [2.2, 1.8, 1.6]}}, "from_the_gas": {"about": "Of an ideal gas that is trapped at every collision, and then either leaves or takes this step, on 15 sites a nm².", "collisions_per_site_and_s_at_10_Pa": [8600.0, 7800.0, 7200.0], "log10_chance_per_collision": {"rev-vdW-DF2": [-20.3, -16.8, -14.3], "r²SCAN+rVV10": [-19.6, -16.2, -13.8], "optB88-vdW": [-18.8, -15.6, -13.3], "RPBE": [-23.9, -19.7, -16.8], "range": [5.1, 4.1, 3.5], "range_without_RPBE": [1.5, 1.2, 1.0]}}}, "in_rev-vdW-DF2": {"apart": {"CF4*": "no bond to the slab", "F*": "F to 2 Ir", "CF3*": "C to 1 Ir"}, "along_the_path": {"before": {"eV_against_the_top_on_the_structures_mesh": -1.94, "parting_C2–F3_Å": 1.34, "bonded": "no bond to the slab"}, "top": {"eV_against_the_top_on_the_structures_mesh": 0.0, "parting_C2–F3_Å": 2.36, "bonded": "F to 1 Ir"}, "after": {"eV_against_the_top_on_the_structures_mesh": -2.22, "parting_C2–F3_Å": 3.17, "bonded": "C to 1 Ir; F to 1 Ir"}}, "at_the_top": {"bonds_to_the_slab_Å": {"F3–Ir(s)": [1.98]}, "own_bonds_Å": {"F1–C2": 1.32, "C2–F4": 1.32, "C2–F5": 1.31}, "bader_charge_e": -0.44, "bader_charges_e": {"F1": -0.62, "C2": 1.98, "F3": -0.57, "F4": -0.62, "F5": -0.61}, "work_function_eV": {"clean": 5.81, "with_it": 5.74}, "d_band_centre_of_the_bonded_atoms_when_clean_eV": -2.02, "moment_of_the_cell_μB": 0.76, "largest_move_of_a_slab_atom_Å": 0.08, "wavenumbers_cm-1": "103i 11 24 36 52 74 85 109 429 487 497 640 876 1203 1230", "structure_Å": "F1 0.00 0.00 3.47; C2 -0.61 -1.17 3.55; F3 -0.25 -2.95 2.06; F4 -1.93 -1.06 3.51; F5 -0.20 -1.87 4.59; Ir(s) -0.25 -3.03 0.08"}}, "notes": ["No barrier was sought between the gas and its adsorbed state."], "run_times": ["a search for a fragment's poses with the learned potential PET-MAD (85 atoms): 499 s on 16 vCPUs (Intel Xeon).", "a search for a step's saddles with the learned potential PET-MAD (85 atoms): 1,400 s on 16 vCPUs (AMD EPYC).", "rev-vdW-DF2 search for a saddle and its ends in our DFT code, with the learned potential PET-MAD choosing the steps, 3 runs (85 atoms): 1,765 to 2,251 s each on 16 vCPUs (AMD EPYC, Intel Xeon).", "rev-vdW-DF2 relaxation of a slab in our DFT code (80 atoms): 58 s on 16 vCPUs (Intel Xeon).", "rev-vdW-DF2 single point on a slab in our DFT code, with a search for lower electronic states, 4 runs (80 to 85 atoms): 29 to 641 s each on 16 vCPUs (AMD EPYC).", "r²SCAN+rVV10 single point on a slab in our DFT code, with a search for lower electronic states, 3 runs (80 to 85 atoms): 193 to 902 s each on 16 vCPUs (AMD EPYC, Intel Xeon).", "optB88-vdW single point on a slab in our DFT code, with a search for lower electronic states, 3 runs (80 to 85 atoms): 49 to 603 s each on 16 vCPUs (AMD EPYC, Intel Xeon).", "RPBE single point on a slab in our DFT code, with a search for lower electronic states, 3 runs (80 to 85 atoms): 56 to 704 s each on 16 vCPUs (AMD EPYC, Intel Xeon).", "searches for saddles and their ends with a learned potential, and not DFT (85 atoms): 24 s on one shared H100.", "rev-vdW-DF2 force constants of an adsorbate by finite differences in our DFT code, 2 runs (85 atoms): 627 to 1,071 s each on 16 vCPUs (AMD EPYC)."]}